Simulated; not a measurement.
{"formula": "Mn5Pd4Pt", "space_group": "Pmmm", "property": "orbital make-up of the electronic states", "method": {"name": "r²SCAN, with Löwdin's projections of the states", "program": "our DFT code", "known_error": "In our tests on 61 crystals, our DFT code and VASP agreed within 0.05 eV on a centre and 1 point on a share nine times in ten, but another choice of orbitals often changes a share by 10 to 60% of itself, and typically moves a centre by 0.1 eV, or by 0.3 for an early metal's d and 0.7 for a metal's p."}, "notes": ["Our DFT code projects the states on free atoms' orbitals, made orthogonal by Löwdin's method, and our own script averages over energy, so counts and shares are approximate.", "A shell's centre is the mean energy of the middle 80% of its filled states, over all its element's atoms, and its marks are the means around their 10% and 90% points. Its count includes its share of the bonds, so a formally empty shell has one too.", "Energies are from the Fermi level, and states are counted down to −12 eV. A shell may have gaps between its marks, so its centre is a mean and needn't be a level. Weight in a distant band can pull a mark far out, and the centre too.", "Densities of states are of both spins, and are converged to about 5%, except beside narrow peaks and in dips. Those at the Fermi level are averaged over about 0.1 eV, so beside a steep edge they take in its tail.", "These states are calculated without spin–orbit coupling, which would split Pt 5d.", "The remaining notes are on the crystal's structure and ground state.", "r²SCAN can give a metal moments that are too large, or that the real one lacks, and can choose the wrong order.", "r²SCAN's large moments on Mn made several metals' volumes over 5% too large in our tests."], "caution": "Some of these results are doubtful; see the notes after them.", "structure": {"cell": {"a": 2.842, "b": 3.633, "c": 14.227}, "sites": [["Mn", "1a", 0, 0, 0], ["Mn", "2q", 0, 0, 0.2], ["Mn", "2q", 0, 0, 0.4006], ["Pd", "2t", 0.5, 0.5, 0.1], ["Pd", "2t", 0.5, 0.5, 0.2995], ["Pt", "1h", 0.5, 0.5, 0.5]], "relaxed_in": "r²SCAN", "starting_structure": "a calculated one from the Alexandria database"}, "values": {"filled_shells": {"Mn 3d": {"electrons_per_atom": 5.4, "centre_eV": -3.91, "lower_mark_eV": -5.6, "upper_mark_eV": -2.1}, "Pd 4d": {"electrons_per_atom": 9.4, "centre_eV": -3.84, "lower_mark_eV": -5.6, "upper_mark_eV": -2.1}, "Pt 5d": {"electrons_per_atom": 9.1, "centre_eV": -4.09, "lower_mark_eV": -6.0, "upper_mark_eV": -1.9}}, "states_at_the_fermi_level_per_eV_per_atom": 0.11, "mean_states_per_eV_per_atom_in_ranges_from_the_fermi_level": {"−1.5 to 0 eV": 0.26, "−0.3 to 0 eV": 0.092, "0 to 0.3 eV": 0.15, "0 to 1.5 eV": 1.16}, "shares_at_the_fermi_level_percent": {"Mn 3d": 23, "Pd 4d": 10, "Pt 5d": 3, "the rest": 64}, "states_at_the_fermi_level_per_eV_per_atom_of_its_element": {"Mn 3d": 0.05, "Pd 4d": 0.027, "Pt 5d": 0.035}}, "ground_state": {"method": "r²SCAN", "program": "our DFT code", "energy_above_hull_meV_per_atom": 0, "magnetic_order": "antiferromagnetic"}, "notes_on_the_results": {"notes": ["Within 1.5 eV of the Fermi level the density of states, per eV and atom and averaged over about 0.1 eV, is highest (2.15) at +1.10 eV. Within 1.5 eV of the Fermi level it is lowest (0.084) at −0.30 eV.", "The rest of the states lies in shells that aren't named, such as most elements' outer s, or in no orbital, as between the atoms. At the Fermi level it is so large that the named shells are a poor description. Most metals' empty p shells aren't projected on, so their neighbours' counts and shares take in part of that weight.", "The remaining notes are on the crystal's structure and ground state.", "The crystal's relaxation began in space group P4/mmm with 10 atoms in the primitive cell, and didn't keep that symmetry."]}, "run_times": {"this_property": ["Our DFT code, r²SCAN single point with density of states (20 atoms, 490 k-points, 2,592-point k-mesh for the density of states, spin-polarised): 5.4 min on 16 vCPUs (AMD EPYC)."]}}